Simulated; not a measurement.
{"formula": "Cs10O3Br4", "space_group": "I4/mmm", "property": "refractive index and optical absorption", "method": {"name": "r²SCAN+rVV10 by independent particles, moved to HSE06's gap, without excitons, local fields, phonons or spin–orbit coupling", "program": "dft", "known_error": "In our tests on 54 crystals with direct gaps over 1.2 eV, it missed the refractive index measured below the gap by 3% on average, while Abbe numbers were about a quarter too high, and absorption near the edge was often only half the measured."}, "notes": ["The onsets share the error of HSE06's gap. In our tests on 150 semiconductors to which it gave 1 to 4 eV, HSE06 missed the measured gap by 0.3 eV on average, and was up to about 1 eV too narrow in ionic ones."], "caution": "Some of these results are doubtful; see the notes after them.", "structure": {"cell": {"a": 5.689, "c": 40.474}, "sites": [["Cs", "4c", 0, 0.5, 0], ["Cs", "4e", 0, 0, 0.0701], ["Cs", "4e", 0, 0, 0.2101], ["Cs", "8g", 0, 0.5, 0.137], ["O", "2a", 0, 0, 0], ["O", "4e", 0, 0, 0.1441], ["Br", "4e", 0, 0, 0.3033], ["Br", "4e", 0, 0, 0.4333]], "relaxed_in": "r²SCAN+rVV10", "starting_structure": "a calculated one from the Alexandria database"}, "values": {"refractive_index_at_long_wavelengths": 1.71, "electronic_permittivity": 2.93, "refractive_index_at_589_nm": 1.75, "refractive_index_at_589_nm_by_polarisation": {"across c": 1.73, "along c": 1.79}, "birefringence_at_long_wavelengths": 0.029, "birefringence_at_589_nm": 0.051, "abbe_number": null, "onset_of_direct_absorption_at_1_per_μm_eV": 3.25, "onset_above_band_gap_eV": 1.53, "onset_of_direct_absorption_at_10_per_μm_eV": 5.6, "direct_absorption_at_589_nm_per_μm": 0.28, "efficiency_of_an_ideal_solar_cell_0.5_μm_thick_by_direct_absorption_percent": 8.2}, "ground_state": {"method": "r²SCAN+rVV10", "program": "dft", "energy_above_hull_meV_per_atom": 62, "magnetic_order": "none"}, "notes_on_the_results": {"notes": ["Every transition is moved up by 0.83 eV, which makes the least direct gap 1.72 eV, as in HSE06. That is also its band gap.", "The transition across r²SCAN+rVV10's least direct gap, at Γ, is weak: its Kane energy 2|p|²/m is 0.04 eV, as a mean over polarisations (0.05 across c and 0.00 along c). That is summed over the 4 transitions within about 0.03 eV of the lowest. No transition at that point up to 3.0 eV higher has a mean Kane energy of 1 eV.", "Direct absorption that is under 1 per μm, but can still matter in a thick piece, begins at the least direct gap of 1.72 eV.", "Some polarisation reaches 1 per μm at 2.57 eV, and at 3.33 eV all of them do, a spread of 0.76 eV. By axis, it is first reached at 3.33 eV across c and 2.57 eV along c.", "Up to 9 eV, the mean ε₂, smoothed by 0.1 eV, has a peak of 3.8 at 7.9 eV.", "Light of 589 nm lies above the direct gap, so the index there is the real part of a complex one, which we haven't tested and which can change fast with the wavelength. The mean index rises by 0.0251 from 656 to 486 nm, for an Abbe number of 30.0, which doesn't count, since the crystal absorbs at or near those wavelengths.", "Sunlight (AM1.5G) offers 21.9 mA/cm² above the band gap of 1.72 eV, of which a film 500 nm thick on a mirror, with no reflection at its front, absorbs 6.4. With only the radiative loss of a perfect absorber with that gap, a film's efficiency would be 8.2%.", "The remaining notes are on the crystal's structure and ground state.", "At its size, the gap in r²SCAN+rVV10 is typically 20 to 40% too narrow, by our tests, and can be under half the real one."]}, "run_times": {"this_property": ["HSE06 single point with band energies (17 atoms, 25 k-points, bands at 4 k-points): 35 s on 32 vCPUs (Intel Xeon).", "r²SCAN+rVV10 single point with independent-particle optics (17 atoms, 49 k-points, 178 bands, k·p interpolation between the k-points): 2.6 min on 4 vCPUs (Intel Xeon).", "r²SCAN+rVV10 single point with independent-particle optics (17 atoms, 49 k-points, 1 k-point for the optics, 30 empty bands): 91 s on 4 vCPUs (Intel Xeon).", "Together these used 35 vCPU-minutes."]}}